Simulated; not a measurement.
{"formula": "Mg5Te4Se", "space_group": "P3m1", "property": "surface energy and band edges", "of": {"face": "(1 1 -2 0)", "termination": "Mg5Te4Se, with Mg5Te4Se at 2.25 Å beneath it as cut"}, "method": {"name": "r²SCAN+rVV10 on a slab", "program": "dft", "known_error": "In our r²SCAN tests on ten faces, ionisation energies were 0.8 eV too low on average and up to 1.7 (MgO and ZnO), and seven faces' affinities 0.4 eV off on average and up to 1.2; the surface energy is untested."}, "notes": ["The cut breaks 5.6 Mg–Te (2.77 Å) and 1.4 Mg–Se (2.67 Å) bonds per nm², for the two new faces together.", "The slab is bare and stoichiometric. A learned potential (PET-OMat) chose its cut and starting positions, from which r²SCAN+rVV10 relaxed it, with its middle held. A reconstruction may have been missed.", "The remaining notes are on the crystal's structure and ground state.", "The gap in r²SCAN+rVV10 is typically 20 to 30% too narrow, by our tests.", "With spin–orbit coupling a gap in r²SCAN+rVV10 is usually too narrow, so it needn't be nearer the real one than the gap without."], "caution": "Some of these results are doubtful; see the notes after them.", "values": {"surface_energy_J_per_m2": 0.43, "ionisation_energy_eV": 5.99, "electron_affinity_eV": 3.56, "gap_at_face_eV": 2.44, "tensile_surface_stress_averaged_over_directions_N_per_m": 0.3, "outer_atoms_move_out_from_slab_middle_A": {"Mg": {"least": -0.86, "greatest": -0.38}, "Te": {"least": 0.2, "greatest": 0.34}, "Se": -0.37}}, "structure": {"cell": {"a": 4.49, "c": 36.491}, "sites": [["Mg", "1a", 0, 0, 0], ["Mg", "1a", 0, 0, 0.1911], ["Mg", "1a", 0, 0, 0.3821], ["Mg", "1a", 0, 0, 0.5881], ["Mg", "1a", 0, 0, 0.794], ["Mg", "1b", "1/3", "2/3", 0.0878], ["Mg", "1b", "1/3", "2/3", 0.2788], ["Mg", "1b", "1/3", "2/3", 0.4851], ["Mg", "1b", "1/3", "2/3", 0.691], ["Mg", "1b", "1/3", "2/3", 0.897], ["Te", "1a", 0, 0, 0.1145], ["Te", "1a", 0, 0, 0.3056], ["Te", "1a", 0, 0, 0.5115], ["Te", "1a", 0, 0, 0.7175], ["Te", "1a", 0, 0, 0.9234], ["Te", "1b", "1/3", "2/3", 0.4085], ["Te", "1b", "1/3", "2/3", 0.6145], ["Te", "1b", "1/3", "2/3", 0.8205], ["Se", "1b", "1/3", "2/3", 0.0175], ["Se", "1b", "1/3", "2/3", 0.2086]], "relaxed_in": "r²SCAN+rVV10", "starting_structure": "a calculated one from the Alexandria database", "slab": {"atoms": 160, "thickness_A": 18.0, "surface_cell": {"a": 7.78, "b": 36.49, "gamma": 90.0}}}, "ground_state": {"method": "r²SCAN+rVV10", "program": "dft", "energy_above_hull_meV_per_atom": 19, "magnetic_order": "none"}, "notes_on_the_results": {"notes": ["Relaxing moves Mg atoms by up to 1.1 Å, so the values are of a face that has rearranged, and may no longer end as it was cut.", "A calculation of the band edges in HSE06 failed.", "The values leave out spin–orbit coupling, which takes the crystal's gap from 2.44 to 2.18 eV, and can move both band edges."]}, "run_times": {"this_property": ["The learned potential PET-OMat, first guess at the structure, which DFT may not use (20 atoms): 14 s on 4 vCPUs (Intel Xeon).", "The learned potential PET-OMat, screening and relaxations of candidate slabs, 4 runs (at most 128 atoms): from 47 s (1 face) to 6.0 min (15 faces) on 16 vCPUs, summing to 13 min.", "r²SCAN+rVV10 relaxation in a fixed cell, 4 runs (cell with vacuum): from 70 s (60 atoms, 4 k-points, 4 steps) to 6.5 min (160 atoms, 3 k-points, 5 steps) on 16 vCPUs (AMD EPYC), summing to 14 min.", "r²SCAN+rVV10 single point, 13 runs: from 45 s (60 atoms, 3 k-points, cell with vacuum) to 9.8 min (100 atoms, 26 k-points, cell with vacuum) on 16 vCPUs (AMD EPYC), summing to 44 min.", "r²SCAN+rVV10 single point, 4 runs (20 atoms): from 59 s to 67 s (both of those: 35 k-points) on 4 vCPUs (AMD EPYC), summing to 4.1 min.", "r²SCAN+rVV10 single point with band energies, 2 runs (cell with vacuum): 8.7 min (100 atoms, 5 k-points, bands at 15 k-points) and 16 min (160 atoms, 3 k-points, bands at 11 k-points) on 16 vCPUs (AMD EPYC).", "r²SCAN+rVV10 single point with band energies (20 atoms, 25 k-points, bands at 1 k-point): 22 s on 4 vCPUs (AMD EPYC).", "HSE06 single point (20 atoms, 25 k-points): 43 s on 16 vCPUs (AMD EPYC).", "HSE06 single point, out of memory (100 atoms, 2 k-points, cell with vacuum): 11 s on 16 vCPUs (AMD EPYC).", "HSE06 single point (60 atoms, 3 k-points, cell with vacuum): 34 min on 32 vCPUs (AMD EPYC).", "Together these used 44 vCPU-hours.", "These runs were for 4 cuts of its faces together."]}}